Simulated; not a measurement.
{"formula": "Ba2PaPuO6", "space_group": "P2_1/c", "property": "effective masses", "method": {"name": "r²SCAN without spin–orbit coupling or phonons, as the bare bands' conductivity masses, averaged over each edge's carriers at 300 K", "program": "The DFT code and BoltzTraP2 26.3.1"}, "notes": ["A carrier's mass is the harmonic mean over directions.", "The distance to the next band is the least at one k-point, among the states within 0.1 eV of the edge.", "A density-of-states mass is that of one band with both spins which would hold as many carriers.", "The moments are held in their order, which a real crystal may have lost at 300 K. Another order, even of nearly the same energy, can halve or double a heavy mass.", "Values are capped at 50 mₑ. A heavier mass is only rough, and the interpolation's noise can make it far too light.", "In reality an actinide's 5f bands are much changed by spin–orbit coupling and by correlation, which are left out, so the figures for any edge that is made of them are only a rough guide.", "Coordinates of k are in the reciprocal axes of the conventional cell.", "The remaining notes are on the crystal's structure and ground state.", "Few compounds of Pa have been made, so a missing competing phase is likelier than usual.", "A partly filled 5f shell has several states in r²SCAN, and a calculation can end in one that is up to 0.1 eV per atom above the lowest, with another gap and another ranking of the magnetic orders.", "r²SCAN puts the filled 5f levels of plutonium too high and the empty ones too low, so the real gap may be much wider than r²SCAN's, as it was by 1.5 to 2 eV in our tests of three dioxides.", "The ground state's two gaps alone don't show whether spin–orbit coupling has inverted the bands.", "With spin–orbit coupling a gap in r²SCAN is usually too narrow, unless the bands are inverted, so it needn't be nearer the real one than the gap without.", "r²SCAN can choose the wrong magnetic order, or give one to a crystal that really has none."], "caution": "Some of these results are doubtful; see the notes after them.", "structure": {"cell": {"a": 6.265, "b": 6.261, "c": 10.85, "beta": 125.24}, "sites": [["Ba", "4e", 0.2416, 0.0251, 0.7507], ["Pa", "2a", 0, 0, 0], ["Pu", "2d", 0.5, 0, 0.5], ["O", "4e", 0.1648, 0.229, 0.4516], ["O", "4e", 0.2268, 0.7134, 0.4571], ["O", "4e", 0.3229, 0.0234, 0.2385]], "relaxed_in": "r²SCAN", "starting_structure": "a guess, made by putting other elements into another crystal's structure, and relaxing or resizing it with learned potentials"}, "values": {"electron_mass_mₑ": "over 50", "electron_masses_by_direction_mₑ": {"at 7° from a": 35, "at 7° from the normal to the ab plane": "over 50", "along b": "over 50"}, "electron_density_of_states_mass_mₑ": 15, "effective_density_of_conduction_states_at_300_K_per_cm3": 1.5e+21, "conduction_bottom_at": "zone-boundary point k = (0.5, 0, 0)", "distance_to_the_next_conduction_band_of_its_spin_eV": 0.0, "distance_to_the_conduction_bottom_of_the_other_spin_eV": 0.03, "hole_mass_mₑ": "over 50", "hole_masses_by_direction_mₑ": {"at 2° from c": "over 50", "at 2° from the normal to the bc plane": "over 50", "along b": "over 50"}, "hole_density_of_states_mass_mₑ": 26, "effective_density_of_valence_states_at_300_K_per_cm3": 3.3e+21, "valence_top_at": "Γ", "distance_to_the_next_valence_band_of_its_spin_eV": 0.0, "distance_to_the_valence_top_of_the_other_spin_eV": 2.91}, "ground_state": {"method": "r²SCAN", "program": "dft", "energy_above_hull_meV_per_atom": 0, "magnetic_order": "ferromagnetic", "kind_of_order_is_decided_in_this_method": false}, "notes_on_the_results": {"notes": ["Electrons, whose edge lies at the zone-boundary point k = (0.5, 0, 0): 35.4 mₑ at 7° from a, 76 at 7° from the normal to the ab plane and 96 along b, with a harmonic mean of 58. Their density-of-states mass, that of one band with both spins which would hold as many carriers as all their valleys do, is 15.5 mₑ. At the edge's own wavevector, the next band of its spin lies 0.04 eV higher. Among the states within 0.1 eV of the edge, that vertical distance falls to zero. The other spin's edge lies about 0.03 eV higher.", "Holes, whose edge lies at Γ: 300 mₑ at 2° from c, 360 at 2° from the normal to the bc plane and 380 along b, with a harmonic mean of 340. Their density-of-states mass, that of one band with both spins which would hold as many carriers as all their valleys do, is 25.7 mₑ. At the edge's own wavevector, the next band of its spin lies 0.03 eV lower. Among the states within 0.1 eV of the edge, that vertical distance falls to zero. The other spin's edge lies about 2.91 eV lower.", "The gap of these bands, 0.91 eV, is well under HSE06's, 2.75, so their edges may be other states than the real ones, or have other shapes.", "The remaining notes are on the crystal's structure and ground state.", "The ground state's moments on plutonium are the spins alone, without the orbital moments that spin–orbit coupling brings. The real moments on plutonium, and their order, may be quite different, or they may vanish.", "The magnetic order is undecided, since the lowest states are too close to rank with confidence."], "on_the_method": {"known_error": "We have no test on magnets or on bands as narrow as its electrons' and holes', whose masses depend strongly on the functional, and whose real carriers often hop as small polarons."}}, "run_times": {"this_property": ["r²SCAN single point with band energies, 5 runs (20 atoms, 108 k-points, spin-polarised): from 62 s (bands at 48 k-points) to 2.4 min (bands at 9 k-points) on 16 vCPUs, summing to 9.7 min.", "BoltzTraP2, band interpolation and Boltzmann transport (20 atoms, 18 bands, 197 irreducible k-points): 6 s on 4 vCPUs (AMD EPYC).", "Together these used 2.6 vCPU-hours."]}}